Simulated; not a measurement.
{"formula": "ZnTa2N4", "space_group": "Fd-3m", "property": "surface energy and band edges", "of": {"face": "(1 1 0)", "termination": "half a plane of Ta, with N at 0.14 Å beneath it as cut"}, "method": {"name": "r²SCAN on a slab, with HSE06 for the band edges that are marked so", "program": "dft", "known_error": "In our tests on ten faces, ionisation energies were on average 0.4 eV off in HSE06 and 0.8 in r²SCAN, and up to 1.1 and 1.7 too low (MgO), and seven faces' affinities 0.3 and 0.4 eV off on average, and up to 0.9 and 1.2; the surface energy is untested."}, "notes": ["The cut leaves half of one plane on each side, and a face that ends in a whole plane can have very different values.", "The cut breaks 11.1 Ta–N (2.09 Å) and 7.4 Zn–N (2.05 Å) bonds per nm², for the two new faces together.", "The slab is bare and stoichiometric. A learned potential (PET-OMat) chose its cut and starting positions, from which r²SCAN relaxed it, with its middle held. A reconstruction may have been missed.", "The values leave out spin–orbit coupling."], "structure": {"origin_choice": 2, "cell": {"a": 8.728}, "sites": [["Zn", "8a", 0.125, 0.125, 0.125], ["Ta", "16d", 0.5, 0.5, 0.5], ["N", "32e", 0.2609, 0.2609, 0.2609]], "relaxed_in": "r²SCAN", "starting_structure": "a calculated one from the Alexandria database", "slab": {"atoms": 84, "thickness_A": 18.5, "surface_cell": {"a": 6.17, "b": 8.73, "gamma": 90.0}}}, "values": {"surface_energy_J_per_m2": 1.93, "ionisation_energy_eV": 4.1, "electron_affinity_eV": 3.54, "ionisation_energy_hse06_eV": 4.45, "electron_affinity_hse06_eV": 3.32, "gap_at_face_eV": 0.56, "tensile_surface_stress_averaged_over_directions_N_per_m": -1.1, "outer_atoms_move_out_from_slab_middle_A": {"Ta": -0.18}}, "ground_state": {"method": "r²SCAN", "program": "dft", "energy_above_hull_meV_per_atom": 30, "magnetic_order": "none"}, "notes_on_the_results": {"notes": ["Another cut of this face gives 2.07 J/m².", "The remaining notes are on the crystal's structure and ground state.", "At its size, the gap in r²SCAN is typically 20 to 40% too narrow, by our tests, and can be under half the real one."]}, "run_times": {"this_property": ["The learned potential PET-OMat, first guess at the structure, which DFT may not use (14 atoms): 11 s on 4 vCPUs (AMD EPYC).", "The learned potential PET-OMat, screening and relaxations of candidate slabs, 3 runs (at most 128 atoms): from 2.6 min (1 face) to 10 min (8 faces) on 16 vCPUs, summing to 17 min.", "r²SCAN single point, 12 runs (cell with vacuum): from 20 s (84 atoms, 4 k-points) to 93 s (70 atoms, 81 k-points) on 16 vCPUs (AMD EPYC), summing to 9.3 min.", "r²SCAN single point, 7 runs: from 15 s (14 atoms, 200 k-points) to 77 s (14 atoms, 1,215 k-points) on 4 vCPUs (AMD EPYC), summing to 4.9 min.", "r²SCAN relaxation in a fixed cell, 8 runs (cell with vacuum): from 35 s (56 atoms, 12 k-points, 7 steps) to 1.9 min (140 atoms, 9 k-points, 10 steps) on 16 vCPUs (AMD EPYC), summing to 8.2 min.", "r²SCAN single point with band energies, 4 runs (cell with vacuum): from 78 s (112 atoms, 15 k-points, bands at 14 k-points) to 3.2 min (140 atoms, 16 k-points, bands at 16 k-points) on 16 vCPUs (AMD EPYC), summing to 7.2 min.", "r²SCAN single point with band energies (14 atoms, 5×5×5 k-mesh, bands at 1 k-point): 5 s on 4 vCPUs (AMD EPYC).", "HSE06 single point, 5 runs: from 16 s (14 atoms, 5×5×5 k-mesh) to 3.4 min (84 atoms, 6 k-points, cell with vacuum) on 16 vCPUs (AMD EPYC), summing to 9.5 min.", "Together these used 14 vCPU-hours.", "These runs were for 5 cuts of its faces together."]}}